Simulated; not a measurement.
{"formula": "GeO2", "space_group": "Cc", "property": "band gap", "method": {"name": "HSE06, without phonons or spin–orbit coupling, but for the values that name the coupling", "program": "dft", "known_error": "In our tests on crystals other than halides to which it gave 4 to 6 eV, HSE06 missed 14 measured band gaps by 0.4 eV on average, nearly always too narrow, and 28 edges of absorption by as much, either way."}, "notes": ["HSE06's band edges were sought on its k-mesh, at points where the ground state's bands lie at or near their edges, and where its own levels pointed to a narrower gap. So a place that symmetry doesn't fix is usually taken from those bands, and is only rough.", "Coordinates of k are in the reciprocal axes of the conventional cell."], "values": {"band_gap_eV": 5.55, "gap_type": "indirect, but nearly direct", "valence_top_at": "near k = (0, 0.49, 0)", "conduction_bottom_at": "Γ", "least_direct_gap_eV": 5.57, "least_direct_gap_at": "Γ", "band_gap_with_spin_orbit_eV": 5.54}, "measured": ["Measured on GeO2 (rutile, P42/mnm): band gap 4.68 eV.", "Measured on GeO2 (rutile, P42/mnm): band gap 4.68 eV (10 K, optical absorption).", "Measured on GeO2 (amorphous): optical gap 5.63 eV."], "structure": {"cell": {"a": 5.12, "b": 8.881, "c": 8.526, "beta": 91.7}, "sites": [["Ge", "4a", 0, 0.1197, 0], ["Ge", "4a", 0.0051, 0.2192, 0.627], ["O", "4a", 0.3322, 0.1265, 0.0503], ["O", "4a", 0.3347, 0.2683, 0.6339], ["O", "4a", 0.404, 0.3148, 0.3158], ["O", "4a", 0.4158, 0.43, 0.0037]], "relaxed_in": "r²SCAN", "starting_structure": "a calculated one from the Alexandria database"}, "ground_state": {"method": "r²SCAN", "program": "dft", "energy_above_hull_meV_per_atom": 90, "band_gap_eV": 4.31, "magnetic_order": "none"}, "notes_on_the_results": {"notes": ["The gap with spin–orbit coupling is HSE06's, less the 0.01 eV that the coupling takes from the gap in r²SCAN on this structure.", "The remaining notes are on the crystal's structure and ground state.", "The crystal lies 90 meV per atom above another structure of this formula, one from the Materials Project in space group P4_2/mnm."]}, "run_times": {"this_property": ["HSE06 single point with band energies (12 atoms, 30 k-points, bands at 6 k-points): 15 s on 16 vCPUs (AMD EPYC).", "r²SCAN+SOC single point with band energies (12 atoms, 48 k-points, with a search for the band edges over many further k-points): 25 s on 16 vCPUs (AMD EPYC).", "Together these used 11 vCPU-minutes.", "Of these, the runs added for a study of the band edges with spin–orbit coupling (methods run: r²SCAN+SOC) used 6.7 vCPU-minutes.", "A calculation may also rest on runs that weren't added for it."]}}